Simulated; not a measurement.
{"material": "amorphous Hf₆₀Ba₃₅Sc₅ oxide", "nominal_atomic_percent": {"Ba": 13.33, "Hf": 22.86, "O": 61.9, "Sc": 1.9}, "how_its_cells_were_made": "The learned potential PET-MAD-S 1.6 cooled 6 melts of about 101 atoms (starting temperature 4500 K) at 99 K/ps, with its pressure corrected to DFT's, to 45% of their starting temperature, and then to 300 K in a few ps. VASP, in r²SCAN+rVV10 without spin, then relaxed each glass's atoms and volume at 0 K. Springs kept the hot anions from pairing. So fast a quench leaves more disorder than a real glass has, and the composition may really crystallise or unmix.", "cells": 6, "density": {"method": "The volume that VASP's r²SCAN+rVV10 gave after the learned potential's quench.", "known_error": "It was 4% from the measured density (root mean square) in 45 oxide glasses and dense films.", "g_per_cm3": 7.38}, "thermal_conductivity": {"method": "Calculated by the harmonic theory of Allen and Feldman, in r²SCAN+rVV10 without spin, by our plane-wave PAW DFT code. That relaxed each cell's atoms again at its volume, to 0.003 eV/Å, and found its force constants by perturbation theory, at 500 eV and Γ. They were interpolated to 4×4×4 wavevectors, with the long-ranged forces of the Born charges. A mode's diffusivity sums its couplings to the others by the heat flux, and we gave that sum's delta function a Gaussian's standard deviation of 0.9 to 0.94 meV, which is four spacings of the lower half of the modes. The modes have Bose–Einstein statistics, and the structure is frozen at every temperature. Anharmonicity, the long free paths of sound waves, any electrons' heat and a film's interfaces are left out.", "known_error": "It usually reads low, and it failed its check on films. For about 55 bulk oxide glasses at room temperature, it gave a median 0.8 of the measured value, and 0.65 to 1.1 for eight in ten. About a quarter of those were measured as diffusivities, which we multiplied by our own heat capacities. For 19 oxide and nitride films the median was 0.8 too, but that range was 0.5 to 1.6, and it predicted the changes between one laboratory's films no better than assuming none. In–Zn and In–Ga–Zn oxides read 0.45 to 0.75, and no oxide of Hf or Zr could be checked. Other temperatures are nearly unchecked, and the cold values can be much lower still, as Si₃N₄'s was at 100 K.", "numerical_tests": "In tests on three to fourteen oxide cells each, other k-points, a higher cutoff or HSE06 moved the value at 300 K by under 2%. Twice the atoms moved Al₂O₃'s by 2%, and SiO₂'s by −1 ± 8%. VASP's force constants, with our own sum, agreed within 3% in two cells.", "cautions": ["Some of these results are doubtful; see the notes after them."], "at_300_k_w_per_m_k": 0.602, "its_standard_error_over_the_cells": 0.01, "by_cell_at_300_k_w_per_m_k": {"1": 0.592, "2": 0.644, "3": 0.646, "4": 0.585, "5": 0.579, "6": 0.566}, "thermal_diffusivity_at_300_k_mm2_per_s": 0.285, "by_temperature_w_per_m_k": {"100 K": 0.334, "150 K": 0.436, "200 K": 0.512, "250 K": 0.565, "300 K": 0.602, "400 K": 0.648, "500 K": 0.672, "600 K": 0.687}, "notes_on_the_results": {"cautions": ["In cells 2 and 4, some interpolated modes away from Γ are imaginary, and are left out."]}}, "minimum_thermal_conductivity": {"method": "Cahill and Pohl's formula, for comparison, with the speeds of sound from Voigt's averages of VASP's r²SCAN+rVV10 elastic constants. For those a learned potential proposed how the ions follow a strain.", "known_error": "For about 75 oxides and nitrides, the value at 300 K was a median 1.0 times the measured one, and 0.7 to 1.6 for eight in ten. Such cells' Young's moduli average about a fifth under the measured ones, so the speeds are probably a tenth low.", "longitudinal_and_transverse_speeds_km_per_s": [3.88, 1.98], "at_300_k_w_per_m_k": 0.66, "at_high_temperature_w_per_m_k": 0.7}, "thermodynamics": {"method": "Our harmonic sums over the same r²SCAN+rVV10 modes of our DFT code, at constant volume.", "known_error": "They weren't checked against measurements. They leave out anharmonicity, expansion, the glass transition and the configurational entropy.", "heat_capacity_j_per_g_k": {"100 K": 0.14, "150 K": 0.194, "200 K": 0.235, "250 K": 0.265, "300 K": 0.286, "400 K": 0.312, "500 K": 0.326, "600 K": 0.335}, "vibrational_entropy_at_300_k_j_per_k_and_mole_of_atoms": 24.3, "zero_point_energy_mev_per_atom": 58.9}, "vibrations": {"method": "Our sums over the same harmonic r²SCAN+rVV10 modes and Allen–Feldman diffusivities of our DFT code, with the cells pooled. A participation ratio is 1 where all atoms share a mode's energy equally.", "known_error": "They weren't checked against measurements. In four cells of various glasses, VASP's wavenumbers agreed within about 5 cm⁻¹ (root mean square). So small a cell describes the lowest band poorly, and overstates a localised mode's participation ratio.", "columns": ["per cent of the modes", "their mean diffusivity in mm²/s", "per cent of the conductivity at 300 K", "their mean participation ratio at Γ", "per cent of the infrared intensity at Γ, by the Born charges of every cell"], "by_wavenumber_per_cm": {"0 to 50": [4.3, 0.543, 10.2, 0.16, 0.4], "50 to 100": [12.3, 0.386, 20.6, 0.24, 1.2], "100 to 150": [11.7, 0.307, 15.3, 0.28, 2.3], "150 to 200": [9.0, 0.211, 7.9, 0.32, 3.2], "200 to 250": [7.8, 0.187, 5.8, 0.31, 5.9], "250 to 300": [7.0, 0.226, 6.1, 0.3, 11.0], "300 to 350": [6.9, 0.276, 6.9, 0.3, 15.8], "350 to 400": [6.3, 0.29, 6.1, 0.29, 12.5], "400 to 450": [6.6, 0.272, 5.6, 0.27, 12.4], "450 to 500": [6.3, 0.255, 4.7, 0.25, 10.1], "500 to 550": [5.8, 0.253, 3.9, 0.23, 9.4], "550 to 600": [4.9, 0.259, 3.1, 0.23, 8.1], "600 to 650": [3.2, 0.252, 1.8, 0.2, 3.4], "650 to 700": [2.9, 0.215, 1.2, 0.19, 1.6], "700 to 750": [2.8, 0.127, 0.6, 0.14, 1.4], "750 to 800": [1.6, 0.063, 0.2, 0.09, 0.9], "800 to 850": [0.4, 0.025, 0.0, 0.03, 0.5]}}, "dielectric_response": {"method": "Perturbation theory in r²SCAN+rVV10 by our DFT code, on a shifted 2×2×2 mesh, with the ions' part from the harmonic modes at Γ. One soft mode can dominate that part in a cell, so these are medians over every cell.", "known_error": "These weren't themselves checked against measurements. In 356 oxide cells both constants were a median 2% above those of a method in VASP, whose static constant erred by about 25% against measured oxides. That one was 1.6 to 1.8 times too high for five of nine films with much La or Zr, and only 0.4 to 0.6 of the four highest measured constants, those of Nb₂O₅, SrTa₂O₆, LaLuO₃ and a bismuth borate.", "electronic_dielectric_constant": 3.79, "static_dielectric_constant": 18.4, "mean_born_charges_e": {"Ba": 2.77, "Hf": 4.61, "O": -2.41, "Sc": 3.51}}, "run_times": ["r²SCAN+rVV10 relaxation, perturbation theory with a field and Allen–Feldman sums in our DFT code, 6 runs (100 to 102 atoms): 885 to 977 s each on 16 vCPUs (AMD EPYC)."]}